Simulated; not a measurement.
{"material": "amorphous SiO₂/largely crystalline HfO₂ with an oxide layer of La, at 10.9×10¹⁴ cations/cm²", "family": "thinner and thicker dipole layers between amorphous silica and largely crystalline hafnia", "design": {"dopant": "La", "codopant": null, "share": 50, "cations": 12}, "added_cations_1e14_per_cm2": {"La": 10.88}, "method": "Learned potentials made this structure. NEP89 quenched the two films, and PET-MAD relaxed them, and then, with every mass set to 25 u, melted the middle of the stack at 5000 K, held it at 3200 K for 4.5 ps, cooled it to 1400 K in 9 ps and then to 100 K, and relaxed it. r²SCAN at 500 eV (PAW, Γ point, dipole correction) then relaxed it for up to 12 steps, towards 0.12 eV/Å. Atoms tagged 0 stayed where the potentials put them, and those tagged 2 moved as one body. The undoped stacks' and crystalline oxides' values were calculated beforehand in the DFT code, with the same PAW files. A threshold shift is the vacuum step of a blank, which is the same stack with a layer of HfO₂, less this stack's. The blank's layer has as many cations as this one. What HSE06 adds to the blank is taken from a blank with eight. No cell was tested for whether bonds still join the silica to the hafnia.", "check_against_measurements": "At this dose the method failed its check. With La, Al and Y, mean shifts from the blank were 0.37 V off, where predicting no shift gives 0.29, though the three came out in the measured order. From the stack with no layer, which wasn't the check's zero, they were 0.20 V off. The measured values were interpolated or scaled from other doses, and the other elements and quantities are unchecked at this one. Measured with La alone, in other stacks: −55 mV for each 10¹⁴/cm² (Suarez-Segovia et al., IEEE Electron Device Letters), and −0.35 V from a cap of unknown dose (Sato et al., VLSI Symposium 2008).", "limits": "There is no silicon channel, gate metal or fixed charge, and the layer was put at the interface by hand. The potentials have no explicit long-range electrostatics. PET-MAD's energies favour large dipoles more than r²SCAN's do, so it probably exaggerates differences between layers. The slab's free faces can set its gap. The melt's height is fixed by an assumed volume for each oxide, which the added thickness mostly repeats.", "note": "This is one small glass. Its step scatters from glass to glass by 0.6 to 1.2 V, depending on the layer, so only the mean of many is a prediction. A state's shares are as the DFT code divides it among the atoms, and another division would give other shares.", "zero_of_the_shifts": "The blank only adds HfO₂ to HfO₂, which should shift nothing, yet its vacuum step lies 0.41 ± 0.05 V from that of the stack with no layer, for an unknown cause. So the zero of these shifts is unsure by about that much, and those from the blank were mostly more negative than the measured ones.", "threshold_shift_of_all_cells_V": {"mean": -0.911, "standard_error": 0.063, "cells": 128, "mean_from_the_stack_with_no_layer": -0.501}, "r2SCAN": {"vacuum_step_hafnia_less_silica_eV": 0.681, "slab_gap_eV": 3.373, "highest_filled_state_shares": {"O": 0.92, "Si": 0.0, "Hf": 0.01, "La": 0.06}, "lowest_empty_state_shares": {"O": 0.68, "Si": 0.25, "Hf": 0.0, "La": 0.07}, "threshold_shift_V": -1.749, "largest_force_left_eV_per_angstrom": 0.117, "dopants": {"La": {"effective_coordination_number": 4.88, "oxygen_bond_angstrom": 2.389, "share_of_its_oxygens_on_Si": 0.24, "share_of_its_oxygens_on_Hf": 0.55}}, "Si_O_Si_bridges": 44, "oxygens_on_one_Si": 8, "O_O_bonds": 0}, "structure_from_the_learned_potentials": {"cell_angstrom": [10.5, 10.5, 31.0], "elements": "O O Si O Si O Si O O O O Si O Si O O Si O O O O O O Si O O O O Si O O O Si Si Si O O Si O O Si O Si O O Si Si O O Si O Si Si O Si Si O O O O O O O O O O O Si O O Si Si Hf O O Hf O Hf Hf O O O O O O Hf O Hf O O O O O Hf Hf O Hf Hf O O Hf Hf O O Hf Hf Hf O O Hf O Hf O O O O O O Hf Hf O O O Hf O Hf O O O O O O O O O O O O Hf O O O Hf Hf La O La O La O La La La La O La O La O La O O O La O O O La O O O O O O", "tags": "111000110001001010101111110011110111101001001100010100001011100110110101222222112212222211212222122111211211212111222212121211211121111121121121111111111111111111111111111111", "positions_angstrom": [[7.418, 2.841, 10.274], [1.08, 7.245, 9.729], [0.527, 6.177, 10.825], [10.055, 2.446, 8.919], [4.059, 4.326, 5.969], [10.076, 6.903, 7.761], [3.309, 6.288, 11.289], [0.406, 6.699, 15.319], [9.13, 8.247, 5.882], [6.52, 6.773, 7.724], [8.006, 0.011, 5.814], [4.446, 8.856, 10.512], [5.602, 4.932, 5.903], [1.937, 6.441, 5.661], [8.23, 8.124, 16.397], [5.473, 0.71, 6.552], [6.204, 5.595, 11.97], [7.048, 4.171, 7.956], [7.152, 6.955, 12.199], [9.766, 10.467, 7.667], [9.041, 0.401, 10.16], [3.451, 5.615, 9.834], [3.752, 9.565, 9.232], [3.137, 0.558, 9.258], [4.922, 3.524, 9.378], [9.697, 6.75, 11.573], [3.003, 5.303, 5.123], [2.064, 6.485, 7.286], [9.069, 0.11, 11.759], [6.662, 4.55, 13.085], [2.15, 3.409, 9.313], [4.562, 5.755, 12.204], [3.913, 1.186, 6.396], [8.341, 7.664, 11.307], [6.518, 3.856, 9.477], [5.643, 7.985, 9.915], [1.803, 5.897, 11.816], [9.46, 9.825, 6.177], [6.56, 5.235, 10.428], [7.665, 1.368, 8.009], [1.809, 9.397, 5.919], [8.12, 7.772, 9.714], [6.841, 5.403, 6.9], [6.835, 9.361, 7.928], [8.536, 9.092, 12.023], [0.645, 3.23, 9.826], [6.793, 7.977, 8.783], [0.389, 10.054, 5.393], [3.007, 0.001, 5.686], [4.257, 0.886, 11.856], [3.948, 2.685, 5.677], [3.536, 4.234, 9.003], [1.074, 7.456, 8.122], [0.328, 6.162, 5.356], [9.141, 1.09, 8.683], [9.542, 6.713, 6.234], [4.917, 9.905, 11.65], [3.537, 4.511, 7.45], [4.011, 1.395, 10.325], [5.01, 1.856, 12.815], [0.033, 4.701, 10.254], [3.166, 1.264, 7.841], [1.465, 8.93, 7.481], [0.706, 2.432, 11.278], [3.394, 7.878, 11.22], [2.218, 7.992, 5.156], [0.198, 0.02, 12.169], [1.994, 7.24, 15.288], [8.254, 5.712, 6.121], [1.625, 0.465, 9.877], [6.946, 0.243, 7.058], [1.322, 0.898, 11.41], [9.847, 8.791, 25.44], [2.843, 2.294, 23.871], [8.092, 4.698, 25.866], [8.095, 0.883, 24.351], [9.841, 2.296, 23.868], [4.594, 0.883, 24.354], [4.6, 4.855, 20.167], [8.061, 1.182, 22.241], [2.843, 7.541, 23.854], [1.095, 9.935, 25.872], [8.083, 6.577, 22.172], [8.098, 9.94, 25.872], [9.845, 5.014, 24.052], [6.345, 8.792, 25.444], [6.343, 10.268, 24.062], [1.096, 6.129, 24.334], [8.133, 3.688, 21.606], [1.294, 3.52, 21.409], [4.591, 9.939, 25.877], [4.129, 8.408, 20.902], [9.85, 7.542, 23.852], [2.845, 3.547, 25.452], [6.344, 3.55, 25.447], [8.092, 2.254, 25.823], [2.937, 2.346, 21.633], [9.843, 3.548, 25.45], [9.846, 10.268, 24.056], [9.51, 6.822, 19.74], [4.8, 10.276, 20.608], [6.856, 9.356, 17.213], [4.596, 2.252, 25.828], [5.425, 7.938, 16.884], [6.281, 7.319, 21.679], [1.095, 0.882, 24.35], [9.909, 2.68, 21.639], [0.991, 6.168, 22.257], [1.094, 7.493, 25.81], [9.926, 7.318, 21.574], [1.095, 4.692, 25.868], [1.362, 4.187, 19.249], [4.492, 5.402, 18.122], [4.624, 3.585, 21.875], [6.345, 5.015, 24.046], [8.097, 7.499, 25.805], [6.34, 2.294, 23.867], [2.846, 5.012, 24.054], [2.742, 7.082, 21.748], [8.095, 6.132, 24.332], [6.146, 6.338, 19.993], [4.596, 4.696, 25.868], [8.191, 9.895, 18.653], [2.844, 8.79, 25.442], [1.089, 1.139, 22.25], [8.11, 10.424, 20.603], [1.09, 2.249, 25.825], [3.287, 3.282, 19.725], [9.964, 3.681, 19.765], [10.464, 9.975, 16.277], [6.347, 7.545, 23.853], [2.886, 0.584, 20.437], [5.304, 3.338, 15.856], [9.56, 9.275, 21.35], [6.678, 0.588, 16.36], [9.927, 2.211, 15.677], [4.598, 7.498, 25.805], [2.216, 7.79, 16.836], [6.447, 2.604, 21.707], [2.844, 10.266, 24.058], [6.392, 1.154, 20.221], [4.687, 1.044, 22.23], [4.595, 6.131, 24.333], [0.946, 10.264, 20.681], [3.774, 7.804, 18.447], [6.588, 9.213, 21.204], [5.58, 2.052, 17.976], [7.647, 5.215, 16.183], [8.126, 4.814, 19.115], [0.808, 9.877, 18.79], [0.824, 4.105, 15.847], [7.748, 2.824, 15.407], [10.371, 8.001, 17.672], [8.704, 6.546, 14.689], [1.257, 2.811, 17.822], [1.216, 0.192, 14.76], [8.471, 1.246, 12.684], [3.969, 3.505, 14.024], [6.157, 3.627, 19.766], [9.954, 1.252, 17.793], [4.609, 6.202, 22.187], [2.642, 0.741, 12.338], [2.238, 2.469, 14.767], [8.701, 3.456, 12.087], [9.395, 4.418, 14.005], [7.81, 2.771, 17.702], [5.106, 9.998, 18.615], [5.356, 5.752, 16.165], [0.707, 5.454, 17.878], [2.943, 5.88, 15.051], [2.775, 5.956, 20.091], [2.118, 8.534, 14.338], [9.828, 1.142, 20.289], [1.385, 8.396, 21.154]]}, "structure_after_r2SCAN": {"cell_angstrom": [10.5, 10.5, 31.0], "elements": "O O Si O Si O Si O O O O Si O Si O O Si O O O O O O Si O O O O Si O O O Si Si Si O O Si O O Si O Si O O Si Si O O Si O Si Si O Si Si O O O O O O O O O O O Si O O Si Si Hf O O Hf O Hf Hf O O O O O O Hf O Hf O O O O O Hf Hf O Hf Hf O O Hf Hf O O Hf Hf Hf O O Hf O Hf O O O O O O Hf Hf O O O Hf O Hf O O O O O O O O O O O O Hf O O O Hf Hf La O La O La O La La La La O La O La O La O O O La O O O La O O O O O O", "tags": "111000110001001010101111110011110111101001001100010100001011100110110101222222112212222211212222122111211211212111222212121211211121111121121121111111111111111111111111111111", "positions_angstrom": [[7.436, 2.857, 10.27], [1.064, 7.242, 9.724], [0.517, 6.165, 10.823], [10.055, 2.446, 8.919], [4.059, 4.326, 5.969], [10.076, 6.903, 7.761], [3.297, 6.279, 11.3], [0.228, 6.439, 15.469], [9.13, 8.247, 5.882], [6.52, 6.773, 7.724], [8.006, 0.011, 5.814], [4.437, 8.855, 10.509], [5.602, 4.932, 5.903], [1.937, 6.441, 5.661], [8.061, 7.848, 16.549], [5.473, 0.71, 6.552], [6.177, 5.578, 11.966], [7.048, 4.171, 7.956], [7.111, 6.951, 12.172], [9.766, 10.467, 7.667], [9.031, 0.385, 10.144], [3.436, 5.598, 9.84], [3.756, 9.577, 9.224], [3.136, 0.567, 9.27], [4.922, 3.496, 9.347], [9.673, 6.712, 11.562], [3.003, 5.303, 5.123], [2.064, 6.485, 7.286], [9.061, 0.072, 11.743], [6.69, 4.561, 13.072], [2.151, 3.386, 9.306], [4.544, 5.75, 12.213], [3.913, 1.186, 6.396], [8.322, 7.63, 11.302], [6.515, 3.855, 9.486], [5.631, 7.992, 9.895], [1.787, 5.892, 11.815], [9.46, 9.825, 6.177], [6.495, 5.242, 10.408], [7.665, 1.368, 8.009], [1.809, 9.397, 5.919], [8.118, 7.747, 9.702], [6.841, 5.403, 6.9], [6.835, 9.361, 7.928], [8.514, 9.066, 11.989], [0.649, 3.216, 9.839], [6.793, 7.977, 8.783], [0.389, 10.054, 5.393], [3.007, 0.001, 5.686], [4.246, 0.878, 11.875], [3.948, 2.685, 5.677], [3.535, 4.218, 9.01], [1.074, 7.456, 8.122], [0.328, 6.162, 5.356], [9.141, 1.09, 8.683], [9.542, 6.713, 6.234], [4.909, 9.901, 11.647], [3.537, 4.511, 7.45], [3.997, 1.402, 10.344], [4.972, 1.858, 12.84], [0.043, 4.69, 10.243], [3.166, 1.264, 7.841], [1.465, 8.93, 7.481], [0.718, 2.408, 11.287], [3.38, 7.87, 11.201], [2.218, 7.992, 5.156], [0.19, -0.041, 12.128], [1.816, 6.972, 15.378], [8.254, 5.712, 6.121], [1.62, 0.461, 9.872], [6.946, 0.243, 7.058], [1.318, 0.864, 11.416], [9.725, 8.503, 25.628], [2.721, 2.006, 24.059], [7.97, 4.41, 26.055], [7.973, 0.596, 24.54], [9.719, 2.008, 24.056], [4.472, 0.596, 24.543], [4.47, 4.593, 20.407], [7.95, 0.891, 22.421], [2.721, 7.253, 24.043], [0.973, 9.648, 26.06], [7.968, 6.305, 22.358], [7.976, 9.652, 26.061], [9.723, 4.726, 24.24], [6.223, 8.504, 25.632], [6.221, 9.98, 24.251], [0.974, 5.841, 24.523], [8.01, 3.384, 21.782], [1.193, 3.23, 21.618], [4.469, 9.651, 26.066], [4.032, 8.115, 21.072], [9.728, 7.254, 24.04], [2.723, 3.259, 25.641], [6.222, 3.262, 25.636], [7.97, 1.966, 26.012], [2.821, 2.05, 21.822], [9.721, 3.26, 25.638], [9.724, 9.98, 24.244], [9.388, 6.561, 19.932], [4.696, 9.987, 20.788], [6.699, 9.106, 17.39], [4.474, 1.964, 26.016], [5.246, 7.705, 17.045], [6.157, 7.051, 21.882], [0.973, 0.595, 24.538], [9.81, 2.374, 21.832], [0.865, 5.902, 22.442], [0.972, 7.205, 25.999], [9.806, 7.067, 21.771], [0.973, 4.404, 26.056], [1.254, 3.914, 19.431], [4.37, 5.181, 18.343], [4.491, 3.298, 22.087], [6.223, 4.727, 24.235], [7.975, 7.211, 25.994], [6.218, 2.006, 24.056], [2.724, 4.724, 24.242], [2.611, 6.813, 21.942], [7.973, 5.844, 24.521], [6.063, 6.019, 20.226], [4.474, 4.408, 26.057], [8.058, 9.614, 18.815], [2.722, 8.502, 25.631], [0.952, 0.848, 22.425], [7.998, 10.148, 20.779], [0.968, 1.961, 26.013], [3.177, 3.008, 19.911], [9.875, 3.414, 19.981], [10.377, 9.726, 16.386], [6.225, 7.257, 24.042], [2.776, 0.291, 20.621], [5.123, 3.091, 15.988], [9.449, 9.014, 21.534], [6.574, 0.335, 16.529], [9.756, 1.965, 15.84], [4.476, 7.21, 25.994], [2.089, 7.514, 16.914], [6.314, 2.3, 21.914], [2.722, 9.978, 24.247], [6.275, 0.873, 20.405], [4.579, 0.746, 22.415], [4.473, 5.843, 24.522], [0.826, 9.986, 20.832], [3.579, 7.562, 18.616], [6.484, 8.934, 21.39], [5.462, 1.818, 18.185], [7.464, 4.958, 16.178], [8.001, 4.542, 19.452], [0.693, 9.548, 18.948], [0.637, 3.859, 16.027], [7.578, 2.583, 15.543], [10.22, 7.704, 17.83], [8.52, 6.338, 14.793], [1.121, 2.549, 17.994], [1.059, -0.073, 14.833], [8.465, 1.175, 12.699], [3.765, 3.331, 14.19], [6.004, 3.339, 19.978], [9.802, 0.977, 17.941], [4.482, 5.918, 22.369], [2.632, 0.698, 12.344], [2.062, 2.239, 14.842], [8.701, 3.404, 12.174], [9.337, 4.212, 14.108], [7.655, 2.562, 17.858], [4.996, 9.735, 18.789], [5.202, 5.518, 16.373], [0.612, 5.201, 18.064], [2.754, 5.602, 15.12], [2.644, 5.676, 20.287], [1.919, 8.244, 14.39], [9.709, 0.863, 20.437], [1.277, 8.134, 21.339]]}, "run_times": ["melt and quench of 2 cells with the learned potential PET-MAD, 64 runs (174 atoms): 2,395 to 6,739 s each on 4 vCPUs (AMD EPYC, Intel Xeon).", "r²SCAN relaxation, 128 runs (174 atoms): 139 to 1,175 s each on 16 vCPUs (AMD EPYC, Intel Xeon).", "HSE06 single point, 4 runs (174 atoms): 492 to 1,382 s each on 16 vCPUs (AMD EPYC, Intel Xeon)."]}